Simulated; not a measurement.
{"formula": "CaZnF4", "space_group": "I4_1/a", "property": "point defect", "of": {"defect": "O on F's site"}, "method": {"name": "r²SCAN supercell at one k-point, searched from several starting structures in PBEsol, corrected for its size, and set against HSE06's band edges", "program": "VASP 6.6.1, with our DFT code for the band edges and the permittivity, and pydefect 0.10.1 for the correction", "known_error": "Twenty-four acceptors' levels were 0.26 eV from measured ones on average, and mostly too deep; formation energies were 0.5 eV off for Schottky and Frenkel pairs, nearly all in halides, and a like calculation of neutral oxygen vacancies was 0.8 eV off."}, "notes": ["Charges from +3 to −1 were calculated, in a supercell of 60 atoms whose images lie 10.0 Å apart. There, at one mean-value k-point, away from Γ, VASP relaxed 20 defect structures with PBEsol, and then, with r²SCAN, the best at each charge that the defect held. A relaxation stops, often at its first step in the second functional, once it is predicted to gain under 4 meV more in the first or 8 meV in the second, and that gain is counted. One that runs out of steps may have up to 50 meV left. The size correction (after Kumagai and Oba) uses a static permittivity of 10.9 to 13.0 by axis.", "Each charge's spin was chosen at a k-point that splits degenerate levels, and in PBEsol unless another came close there, so a higher one may be the true one. Only the nearest neighbours are listed, so longer bonds may be left out.", "The remaining notes are on the crystal's structure and ground state.", "The gap of a halide in r²SCAN is typically 25 to 35% too narrow, by our tests."], "caution": "Some of these results are doubtful; see the notes after them.", "structure": {"origin_choice": 2, "cell": {"a": 5.256, "c": 10.988}, "sites": [["Ca", "4a", 0, 0.25, 0.125], ["Zn", "4b", 0, 0.25, 0.625], ["F", "16f", 0.1795, 0.0095, 0.2857]], "relaxed_in": "r²SCAN", "starting_structure": "a measured one from the Crystallography Open Database"}, "values": {"stable_charges": null, "transition_levels": null, "formation_energy_with_fermi_level_at_valence_band_top_eV": null, "formation_energy_with_fermi_level_in_mid_gap_eV": null}, "ground_state": {"method": "r²SCAN", "program": "our DFT code", "energy_above_hull_meV_per_atom": 13, "magnetic_order": "none"}, "notes_on_the_results": {"notes": ["The band edges are HSE06's, by our DFT code, 7.8 eV apart. Aligned by the mean electrostatic potential, HSE06's valence-band top lies 1.22 eV below r²SCAN's, and its conduction-band bottom 0.50 eV above r²SCAN's, whose gap is 6.03 eV with the supercell's settings. Unless it is said below, a deep level stays put while those edges move, so its depth changes by that edge's shift.", "The defect's levels aren't settled, since at a charge of +3 the whole cell rearranged. Started from the same rearrangement, the perfect supercell gains nothing that matters in PBEsol, so the rearrangement is the defect's own, and reaches too far for this cell.", "The study goes on without counting those runs of the defect, so none of the numbers below is settled. That leaves no calculated state at a charge of +3, though one there may be stable. It may lie far lower, so any formation energy below may be far too high, and any charge beyond those that were calculated is a guess. As the Fermi level rises through the gap, the defect's charge goes from +2 to +1, then 0, then −1. (+2/+1) lies 1.23 eV above the valence-band top and 6.52 eV below the conduction-band bottom. (+1/0) lies 1.63 eV above the valence-band top and 6.13 eV below the conduction-band bottom. (0/−1) lies 3.42 eV above the valence-band top and 4.34 eV below the conduction-band bottom. A missing state could only deepen the acceptor level.", "At a charge of −1, it has 2 Zn at 1.87 to 2.00 Å and 2 Ca at 2.32 Å, where F had 1 Zn at 1.93 Å and 2 Ca at 2.32 to 2.37 Å, and lies 0.4 Å off the site. At a charge of 0, with one unpaired electron and 90% of the atoms' spin on one O, it has 1 Zn at 1.90 Å and 2 Ca at 2.40 Å, where F had 1 Zn at 1.93 Å and 2 Ca at 2.32 to 2.37 Å. At a charge of +1, with two unpaired electrons and 69% of the atoms' spin on one O, it has 2 Zn at 2.03 to 2.20 Å, 1 F at 2.38 Å and 2 Ca at 2.69 to 2.93 Å, where F had 1 Zn at 1.93 Å and 2 Ca at 2.32 to 2.37 Å, and lies 0.6 Å off the site. At a charge of +2, with one unpaired electron and 67% of the atoms' spin on one O, it has 1 F at 1.42 Å and 2 Ca at 2.38 to 2.43 Å, where F had 1 Zn at 1.93 Å and 2 Ca at 2.32 to 2.37 Å (of which 1 Zn is now 4.14 Å away), and lies 1.7 Å off the site.", "Formation energy, not settled: 1.56 eV with the Fermi level in mid-gap (−0.83 eV at the valence-band top and −2.31 eV at the conduction-band bottom), under the conditions of growth that favour the defect most, with chemical potentials, counted from the elements at 0 K, of −1.10 eV for O and −2.80 eV for F, in equilibrium with O₂ gas at 1000 K and 1 bar, solid ZnF₂ from the Materials Project and solid ZnO from the Materials Project. Where the energy is below zero, the defect would form until it had moved the Fermi level. These energies put the crystal 13 meV per atom above its competing phases of other formulas, which is within the functional's error, so it is taken as level with them, which narrows the chemical potentials' range or fixes them.", "At a charge of 0 the defect can capture an electron from the conduction-band bottom, which frees 4.34 eV. Its luminescence isn't settled, since its levels aren't, so these numbers are only for information. The atoms then move, by 5.9 amu^½ Å in mass-weighted distance, and give 2.30 eV to phonons, so the emission peaks at 2.04 eV. Of that relaxation, 0.77 eV is the correction for the cell's size, mostly for the ions' polarisation beyond it. The motion and its forces are only those within the cell. By the forces that set off that motion, the phonons' mean energy is 32 meV, and so the Huang–Rhys factor is 71. That makes the band 0.64 eV wide at half its height in the cold, and 0.86 eV at 300 K. The two states' parabolas cross 0.45 eV up, which is the classical barrier to capture without light. Any error in HSE06's gap passes into these energies.", "These further numbers aren't settled. A state at a charge of +3 isn't counted, since the whole cell rearranged. If it is counted, then by r²SCAN's own states, at +3, +2, +1, 0 and −1, (+3/+2) lies 0.29 eV above the valence-band top.", "The remaining notes are on the crystal's structure and ground state.", "Learned potentials relaxed some other structures of this formula and put them higher, and DFT didn't calculate them, so one may still be lower."]}, "run_times": {"this_property": ["Our DFT code, r²SCAN single point (12 atoms, 75 k-points): 7 s on 4 vCPUs (AMD EPYC).", "Our DFT code, HSE06 single point (12 atoms, 32 k-points): 13 s on 16 vCPUs (AMD EPYC).", "Our DFT code, r²SCAN single point with band energies (12 atoms, 128 k-points, bands at 4 k-points): 6 s on 4 vCPUs (AMD EPYC).", "Our DFT code, r²SCAN DFPT Γ-point phonons, permittivity and Born charges with their ground state (12 atoms, 75 k-points, further k-points of its own for the field's response): 14 s on 16 vCPUs (AMD EPYC).", "pydefect, finite-size charge corrections, 23 runs: 2 to 4 s each on 4 vCPUs (Intel Xeon), summing to 48 s.", "Its runs, timed or not, include those on the perfect crystal, and any on an element, but not those behind its hull of competing phases."]}}